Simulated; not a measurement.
{"formula": "Fe2B", "space_group": "Fddd", "property": "surface energy and work function", "of": {"face": "(0 0 1)", "terminations": ["2 Fe, with Fe at 1.21 Å beneath it as cut", "Fe, with 2 B at 0.61 Å beneath it as cut"]}, "method": {"name": "r²SCAN on a slab", "program": "dft", "known_error": "In our r²SCAN tests on four faces of Fe and Ni, work functions were 0.25 to 1.0 eV too low, and Fe's mean surface energy matched measurement; other magnets' are untested."}, "notes": ["The slab was started in the crystal's magnetic order, and no other was tried at the face.", "The surface stress is rough: in our test on one face of a metal, it went from 0.8 to 1.9 N/m with the mesh and the thickness.", "The moments are sizes, for each element's outermost atoms, however deep those lie. Each is within a sphere whose radius is about 0.4 of its atom's shortest bond, so a change in that bond at the face changes the value by that alone.", "The cut breaks 59.3 Fe–Fe (2.42 to 2.71 Å) and 26.4 Fe–B (2.18 Å) bonds per nm², for the two new faces together.", "The slab's two sides differ, so its energy and stress are their means, and any pair of numbers is in the order of the terminations.", "The slab is bare and stoichiometric. A learned potential (PET-OMat) chose its cut and starting positions, from which r²SCAN relaxed it, with its middle held. A reconstruction may have been missed, and no other thickness was tried.", "The remaining notes are on the crystal's structure and ground state.", "r²SCAN puts the magnetic metals Cr, Fe and Co too low in energy beside many of their compounds, so one that has been made can seem unstable, most of all where that element is among its competing phases.", "r²SCAN can give a metal moments that are too large, or that the real one lacks, and can choose the wrong order."], "structure": {"origin_choice": 2, "cell": {"a": 4.178, "b": 7.263, "c": 14.507}, "sites": [["Fe", "16f", 0.125, 0.2912, 0.125], ["Fe", "16g", 0.125, 0.125, 0.5418], ["B", "16g", 0.125, 0.125, -0.0001]], "relaxed_in": "r²SCAN", "starting_structure": "a calculated one from the Alexandria database", "slab": {"atoms": 24, "thickness_A": 14.5, "surface_cell": {"a": 4.18, "b": 4.19, "gamma": 60.1}}}, "values": {"mean_surface_energy_J_per_m2": 3.0, "work_function_eV": [4.45, 3.85], "mean_tensile_surface_stress_averaged_over_directions_N_per_m": 2.2, "outer_atoms_move_out_from_slab_middle_A": [{"Fe": -0.09}, {"Fe": -0.05}], "moment_within_spheres_of_topmost_atoms_μB": [{"Fe": 2.66}, {"Fe": 2.75}], "their_moment_within_spheres_in_the_crystal_μB": [{"Fe": 2.49}, {"Fe": 2.47}]}, "measured": ["Measured on Fe2B (I4/mcm): work function 3.3 eV."], "ground_state": {"method": "r²SCAN", "program": "dft", "energy_above_hull_meV_per_atom": 6, "magnetic_order": "ferromagnetic"}, "notes_on_the_results": {"notes": ["The remaining notes are on the crystal's structure and ground state.", "The crystal lies 6 meV per atom above another structure of this formula, a measured one (COD 1511153) in space group I4/mcm."]}, "run_times": {"this_property": ["The learned potential PET-OMat, first guess at the structure, which DFT may not use (12 atoms): 10 s on 4 vCPUs (AMD EPYC).", "The learned potential PET-OMat, screening and relaxations of candidate slabs, 5 runs: from 47 s (at most 96 atoms, 1 face) to 3.0 min (at most 96 atoms, 13 faces) on 16 vCPUs, summing to 6.7 min.", "r²SCAN relaxation in a fixed cell, 3 runs (spin-polarised, cell with vacuum): from 56 s (24 atoms, 81 k-points, 4 steps) to 1.8 min (36 atoms, 45 k-points, 6 steps) on 16 vCPUs (AMD EPYC), summing to 4.5 min.", "r²SCAN single point, 6 runs (spin-polarised): from 43 s (12 atoms, 1,521 k-points) to 2.2 min (36 atoms, 104 k-points, cell with vacuum) on 16 vCPUs (AMD EPYC), summing to 10 min.", "Together these used 5.7 vCPU-hours.", "These runs were for 3 cuts of its faces together."]}}